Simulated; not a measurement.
{"formula": "V4SiSe4S4", "space_group": "F-43m", "property": "orbital make-up of the electronic states", "method": {"name": "r²SCAN, with Löwdin's projections of the states", "program": "our DFT code", "known_error": "In our tests on 61 crystals, our DFT code and VASP agreed within 0.05 eV on a centre and 1 point on a share nine times in ten, but another choice of orbitals often changes a share by 10 to 60% of itself, and typically moves a centre by 0.1 eV, or by 0.3 for an early metal's d and 0.7 for a metal's p."}, "notes": ["Our DFT code projects the states on free atoms' orbitals, made orthogonal by Löwdin's method, and our own script averages over energy, so counts and shares are approximate.", "A shell's centre is the mean energy of the middle 80% of its filled states, over all its element's atoms, and its marks are the means around their 10% and 90% points. Its count includes its share of the bonds, so a formally empty shell has one too.", "Energies are from the valence-band top, and states are counted down to −17 eV. A shell may have gaps between its marks, so its centre is a mean and needn't be a level. Weight in a distant band can pull a mark far out, and the centre too.", "The shares of the highest filled and the lowest empty state are means over any states that are degenerate with them. Those within 0.3 eV can differ, since a flatter band nearby can outweigh that state.", "The rest of the states lies in shells that aren't named, such as most elements' outer s, or in no orbital, as between the atoms. Most metals' empty p shells aren't projected on, so their neighbours' counts and shares take in part of that weight.", "These states are calculated without spin–orbit coupling, which would split Se 4p.", "The remaining notes are on the crystal's structure and ground state.", "r²SCAN can choose the wrong magnetic order, or give one to a crystal that really has none."], "caution": "The crystal's structure or ground state is in some doubt; see the notes after the results.", "structure": {"cell": {"a": 10.074}, "sites": [["V", "16e", 0.3971, 0.3971, 0.3971], ["Si", "4a", 0, 0, 0], ["Se", "16e", 0.1323, 0.1323, 0.1323], ["S", "16e", 0.6234, 0.6234, 0.6234]], "relaxed_in": "r²SCAN", "starting_structure": "a calculated one, made by putting other elements into a structure from the Materials Project or the Crystallography Open Database and relaxing it with the learned potential PET-OMat"}, "values": {"filled_shells": {"V 3d": {"electrons_per_atom": 3.8, "centre_eV": -1.91, "lower_mark_eV": -5.4, "upper_mark_eV": -0.1}, "Si 3p": {"electrons_per_atom": 2.2, "centre_eV": null, "lower_mark_eV": null, "upper_mark_eV": -2.7}, "Se 4p": {"electrons_per_atom": 4.6, "centre_eV": -3.36, "lower_mark_eV": -6.2, "upper_mark_eV": -1.6}, "S 3p": {"electrons_per_atom": 4.5, "centre_eV": -3.35, "lower_mark_eV": -4.8, "upper_mark_eV": -1.6}}, "shares_within_0.3_eV_of_the_valence_band_top_percent": {"V 3d": 81, "S 3p": 10, "Se 4p": 5, "Si 3p": 1, "the rest": 3}, "shares_within_0.3_eV_of_the_conduction_band_bottom_percent": {"V 3d": 78, "S 3p": 15, "Se 4p": 2, "Si 3p": 1, "the rest": 3}, "shares_of_the_highest_filled_state_percent": {"V 3d": 78, "S 3p": 11, "Se 4p": 8, "Si 3p": 1, "the rest": 2}, "shares_of_the_lowest_empty_state_percent": {"V 3d": 78, "S 3p": 12, "Si 3p": 4, "Se 4p": 2, "the rest": 4}}, "ground_state": {"method": "r²SCAN", "program": "our DFT code", "energy_above_hull_meV_per_atom": 25, "magnetic_order": "antiferromagnetic", "kind_of_order_is_decided_in_this_method": false}, "notes_on_the_results": {"notes": ["Part of Si 3p lies far down, among the s bands, which pull its lower mark down to −13.7 eV, and can pull its centre too, which comes out at −6.65 eV, so neither is given as a value.", "The remaining notes are on the crystal's structure and ground state.", "The magnetic order is undecided, since the states that were compared may fill their orbitals differently.", "In its magnetic order, a distortion strains the crystal by up to 0.9% and shifts atoms by up to 0.02 Å, which is averaged out in the structure that is given.", "Calculated moments can open a gap as narrow as this crystal's in one that is really a metal, as r²SCAN's do in TaSe₂, though a real gap may also be wider."]}, "run_times": {"this_property": ["Our DFT code, r²SCAN single point with density of states (26 atoms, 48 k-points, 384-point k-mesh for the density of states, spin-polarised): 3.0 min on 16 vCPUs (AMD EPYC)."]}}